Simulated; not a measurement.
{"fragment": "I", "formula": "I", "covered_by": "CH3*, 12 in the cell, or 7.9 a nm²", "face": "TaSi₂(10-12)", "about": "Part of a network of reactions for the thermal atomic layer deposition of TaSi2 on itself. The slab was cut from the crystal at rev-vdW-DF2's lattice (a = 4.800, c = 6.586 Å), and is 7.6 Å thick, with its lowest 52% of atoms held and Si outermost. In rev-vdW-DF2 it had the lowest surface energy of 24 endings of 6 low-index faces that aren't polar, each in its smallest cell, at chemical potentials midway between those of the film's equilibria with its two neighbouring solids. In rev-vdW-DF2's tests of this slab with Cl, CO and an adatom, a finer k-mesh than the energies' moved an energy of adsorption by up to 0.009 eV (0.6%), a wider cell (where the site was the same) by 0.01 eV (0.7%), and more held layers by 0.06 eV (3.8%), where the percentages are of those energies' mean size.", "method": "Plane-wave PAW DFT in our DFT code. rev-vdW-DF2 made the structures and vibrations, from starts that learned potentials proposed, and r²SCAN+rVV10, optB88-vdW and RPBE are single points on those structures. optB88-vdW is close kin to rev-vdW-DF2, so their agreement shows little. RPBE has no dispersion, so it binds large fragments too weakly, to the slab and to each other. A star marks what is adsorbed. Energies are electronic, with no zero-point energy unless they say so. PET-MAD ran with D3 dispersion. The slab is Ta27Si60, with its lowest 45 atoms held, in a cell of 1.53 nm² by 25 Å, with a dipole correction. Its k-mesh is 2×2 shifted for structures and 3×3 shifted for energies, which are extrapolated from a Gaussian smearing of 0.2 eV. Each energy had a search for lower electronic states. rev-vdW-DF2's also tested for a magnet, and the other methods have spin only where it found one. In a bond or a structure the slab's atoms are marked (s) and the layer's (l), and z is from the slab's highest atom under the layer alone. Atoms count as bonded within 1.22 times the sum of their covalent radii plus 0.1 Å, and hollows of different stacking aren't told apart. Wavenumbers are with the slab held still, so by the reduced mass the stretch of a bond to one of its atoms is too low, by up to about half where that atom is much the lighter. The layer is held still too, so the stretch of a heavy atom's bond to one of its light atoms can be several times too low. The layer's copies are spectators, and whatever the equation names is added to them. Every structure has that same count, which stay whole on the slab but are arranged anew, and its energy is taken against the layer alone, as its own search arranged it, which needn't be the lowest way. What is added can squeeze the spectators into the rest of a small cell, which can cost more than on a wide face at this coverage. Only a metal atom that is added, bare or in a complex, may bond to spectators, and not if one of its ligands is their like. Any other bond to one counts as another species, and so as another step. Whether such a layer would form, or last at a process's temperature, isn't tested here.", "the_layer_alone_in_rev-vdW-DF2": {"copies_by_their_bonds": {"C to 1 Si": 7, "C to 1 Si and 1 Ta; H to 1 Ta": 3, "C to 1 Ta": 2}, "it_rebuilds_the_face": "It moves atoms of the slab by up to about 1.1 Å."}, "known_errors": ["Against 9 binding energies of H, O and small molecules on Ru, Rh and Ir, derived from measurements, the mean absolute error was 0.33 eV (29% of the mean size) in rev-vdW-DF2, 0.49 (43%) in r²SCAN+rVV10, 0.33 (29%) in optB88-vdW and 0.29 (25%) in RPBE. In rev-vdW-DF2, all of them were too strong. RPBE's error is mostly that of NH₃ and two alkanes, which it binds too weakly or not at all. In rev-vdW-DF2, 7 differences between them of over 0.2 eV (0.61 on average) were 25% off, and 100% had the right sign. So rev-vdW-DF2 missed our pass mark (0.2 eV and 25%, with differences under 50% off and 85% right in sign). Trends between faces are barely tested. No measured case had a halogen, a precursor or a large ligand, or was on Mo or a compound.", "That check is of clean faces. Among spectators only two values were checked, water's binding among O on Ru and CO's barrier to burning among O on Rh (with 0.44 of a layer, against the measured 0.5), and the mean absolute error was 0.18 eV (20% of the mean size) in rev-vdW-DF2, 0.33 (37%) in r²SCAN+rVV10, 0.18 (21%) in optB88-vdW and 0.27 (30%) in RPBE. These are too few for a pass.", "A lower arrangement may exist. A fragment that is no step's reactant has seldom had such a start.", "Of 161 random states and tops on covered faces, a search twice as long from another seed found one lower by over 0.1 eV for 29 (18%), by 1.12 eV at most, and only a higher one for 25. It found one for 1 of the 2 that had none.", "In 14 random cases with no spin in the narrower cells, VASP's r²SCAN+rVV10 gave the saddles' heights over their two ends within 0.008 eV of this program's on average (1.0% of their mean size), and 0.04 eV at worst."], "search": "The learned potential PET-MAD relaxed 118 starts, and then 64 changes to the lowest. Some were set aside, as one of the slab's atoms left its site (5 starts). Another learned potential relaxed the lowest again. DFT relaxed 5 of the proposed structures.", "reaction": "I(g) → I*", "its_energy_eV": {"covered": {"rev-vdW-DF2": -2.33, "r²SCAN+rVV10": -2.37, "optB88-vdW": -2.37, "RPBE": -1.4, "range": "0.97 eV, 46% of their mean size (0.04 eV without RPBE)", "signs": "agree"}, "clean": {"rev-vdW-DF2": -2.78, "r²SCAN+rVV10": -2.81, "optB88-vdW": -2.75, "RPBE": -2.03}}, "rise_from_the_clean_face_eV": {"rev-vdW-DF2": 0.45, "r²SCAN+rVV10": 0.44, "optB88-vdW": 0.38, "RPBE": 0.64, "range": "0.26 eV, 54% of their mean size (0.07 eV without RPBE)", "signs": "agree"}, "in_rev-vdW-DF2": {"bonded": "I to 1 Si and 1 Ta", "bonded_on_the_clean_face": "I to 1 Si and 2 Ta", "bonds_to_the_slab_Å": {"I1–Ta(s)": [2.95], "I1–Si(s)": [3.04]}, "bader_charge_e": -0.46, "work_function_eV": {"the_layer_alone": 3.86, "with_it": 4.02}, "wavenumbers_cm-1": "69 87 99", "to_the_nearest_spectators_Å": ["I1–H(l) 2.92", "I1–H(l) 2.93", "I1–H(l) 3.08"], "structure_Å": "I1 0.00 0.00 1.50; Ta(s) 0.71 -0.17 -1.36; Si(s) -1.79 -1.12 -0.69; H(l) -1.59 2.45 1.53; H(l) -1.85 -2.27 1.54; H(l) 0.38 -3.03 1.88"}, "doubts": ["Some of these results are doubtful; see the notes after them."], "notes_on_the_results": {"doubts": ["I*, with the layer, moves an atom of the slab by about 1.78 Å, so it doesn't simply lie on the face as that was cut.", "In rev-vdW-DF2 2 of 5 starts of I* didn't stay as they were. The lowest of those moved an atom of the surface by 2.3 Å, 0.32 eV below the given state, which may be short-lived.", "I* on the clean face moves an atom of the slab by 1.39 Å, so it doesn't simply lie on the face as that was cut."]}, "run_times": ["a search for a fragment's layers with the learned potential PET-MAD (167 atoms): 6,184 s on 16 vCPUs (AMD EPYC).", "anneals by molecular dynamics, and relaxations with a learned potential, and not DFT (135 atoms): 141 s on one shared H100.", "relaxations with a learned potential, and not DFT, 2 runs (135 to 136 atoms): 1 to 2 s each on one shared H100.", "rev-vdW-DF2 relaxation of a slab in our DFT code, 10 runs (135 to 136 atoms): 178 to 1,481 s each on 16 vCPUs (AMD EPYC, Intel Xeon).", "rev-vdW-DF2 single point on a slab in our DFT code, with a search for lower electronic states, 3 runs (135 to 136 atoms): 43 to 1,179 s each on 16 vCPUs (AMD EPYC, Intel Xeon).", "a search for a fragment's poses with the learned potential PET-MAD (88 atoms): 120 s on 16 vCPUs (AMD EPYC).", "a search for a fragment's poses among spectators with the learned potential PET-MAD (136 atoms): 1,065 s on 16 vCPUs (AMD EPYC).", "r²SCAN+rVV10 single point on a slab in our DFT code, with a search for lower electronic states, 2 runs (135 to 136 atoms): 223 to 309 s each on 16 vCPUs (AMD EPYC).", "optB88-vdW single point on a slab in our DFT code, with a search for lower electronic states, 2 runs (135 to 136 atoms): 93 to 128 s each on 16 vCPUs (AMD EPYC).", "RPBE single point on a slab in our DFT code, with a search for lower electronic states, 2 runs (135 to 136 atoms): 68 to 123 s each on 16 vCPUs (AMD EPYC).", "rev-vdW-DF2 force constants of an adsorbate by finite differences in our DFT code (136 atoms): 211 s on 16 vCPUs (Intel Xeon)."]}